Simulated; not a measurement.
{"material": "GaN with Y on 8.33% of the cation sites, as a (0001) film at 0% biaxial strain", "wanted": "its permittivity, stiffness and piezoelectric constants", "series": ["GaN with 4 X on cation sites, in a cell of 48 formula units, as a film at 0% strain: the element X changes", "Wurtzites with 4 Y on cation sites, in a cell of 48 formula units, as a film at 0% strain: the host changes", "GaN with n Y on cation sites, in a cell of 48 formula units, as a film at 0% strain: the number n changes", "GaN with 4 Y on cation sites, in a cell of 48 formula units, as a film: the strain changes"], "method": "Plane-wave PAW DFT in our DFT code, at 0 K, in a neutral periodic cell of 48 formula units, Ga44Y4N48, with a smooth cutoff centred at 570 eV (510 in HSE06). Structures were searched with the learned potential PET-MAD, and relaxed on the forces of r²SCAN+rVV10. The cations are in one fixed quasi-random arrangement. The film is a bulk cell with no surfaces, whose plane is held at this strain from the same composition's stress-free wurtzite phase (positive is tensile). Its height is free. Values in r²SCAN, PBEsol and LDA are each relaxed again in that functional, on its own lattice. Gaps are between the last filled and the first empty level on four k-points that include Γ, after a search for lower electronic states, and HSE06's are on the r²SCAN+rVV10 structures. Optical permittivities and Born charges are by perturbation theory, on k-points that our DFT code refines. The ions' harmonic response, the stiffness and the Berry phases are by finite differences on a shifted 2×2×2 k-mesh.", "definitions": "Permittivities are relative and at fixed strain, stiffnesses are at fixed field, and piezoelectric constants are the proper ones. All are those of one domain, with no part from moving walls, hopping defects or a change of phase. Axis 3 is c, from a cation to the anion that it bonds along c, and the tensors are averaged about it. d33f = e33/C33 and e31f = e31 − e33·C13/C33 are a clamped film's, kt² = e33²/(e33² + ε₀·ε33·C33), and the sound speed is the longitudinal one at open circuit. Stiffnesses are the slopes of the stress in the strained state, and C13 is that of σ3. The effective polar frequency is that at which one vibration with all the Born charges' strength would give the ions' part of the permittivity. The shifts are means along axis 3, for a field or a strain along it, and linearity is tested only there. Coordinations are Hoppe's effective ones.", "known_errors": ["Mean errors of r²SCAN+rVV10 against measurements at room temperature, with marks that were set beforehand: undoped wurtzites' stiffness, 5% on 15 values (mark 10%); undoped wurtzites' piezoelectric constants, 17% on 6 values (mark 20%); undoped wurtzites' static permittivity, 8% on 5 values (mark 15%); d33 in wurtzite alloys other than AlScN, 57% on 4 values (mark 30%), which misses; their gain in d33, 37% on 6 changes with doping (mark 50%); wurtzites' optical permittivity, 12% on 11 values (mark 10%) and 37% on 5 changes with doping (mark 50%), which misses.", "For GaN alone, the sizes were off by these amounts: static permittivity +0 to +1% (2 values); stiffness −2 to +5% (5 values); optical permittivity +1% (1 value).", "Most alloys' measured values are films' or resonators', and laboratories differ by up to about half, so that error may not all be the method's. Strained films, GaN's piezoelectric constants and hosts other than AlN, GaN and ZnO weren't checked against measurements.", "Against denser k-meshes, in three alloys, the semilocal permittivities, stiffnesses and e33 moved by 0.2% at most, and the shears' e by under 2%.", "In 8 polar cells VASP, along our DFT code's patterns of shifts, differed on average by 12.6% in the ions' part of ε33, 1.2% in e33 and 0.3% in C33.", "In 12 nitride alloys, the standard deviation between two or three quasi-random arrangements was 0 to 8% in e33, 1 to 12% in d33f and 0 to 5% in ε33."], "phases": {"wurtzite": {"static_permittivity_33": {"r²SCAN+rVV10": 11.57, "r²SCAN": 11.67, "PBEsol": 12.26, "LDA": 11.78}, "static_permittivity_11": {"r²SCAN+rVV10": 10.12, "r²SCAN": 10.19, "PBEsol": 10.7, "LDA": 10.31}, "optical_permittivity_33": {"r²SCAN+rVV10": 5.73, "r²SCAN": 5.72, "PBEsol": 6.25, "LDA": 6.05}, "optical_permittivity_11": {"r²SCAN+rVV10": 5.59, "r²SCAN": 5.58, "PBEsol": 6.08, "LDA": 5.9}, "e33_C_per_m2": {"r²SCAN+rVV10": 1.13, "r²SCAN": 1.06, "PBEsol": 1.1, "LDA": 1.18}, "e31_C_per_m2": {"r²SCAN+rVV10": -0.52, "r²SCAN": -0.48, "PBEsol": -0.5, "LDA": -0.54}, "e15_C_per_m2": {"r²SCAN+rVV10": -0.32, "r²SCAN": -0.29, "PBEsol": -0.3, "LDA": -0.33}, "d33f_pm_per_V": {"r²SCAN+rVV10": 3.39, "r²SCAN": 3.23, "PBEsol": 3.51, "LDA": 3.52}, "e31f_C_per_m2": {"r²SCAN+rVV10": -0.89, "r²SCAN": -0.82, "PBEsol": -0.87, "LDA": -0.94}, "thickness_coupling_kt2_percent": {"r²SCAN+rVV10": 3.6, "r²SCAN": 3.2, "PBEsol": 3.4, "LDA": 3.8}, "C33_GPa": {"r²SCAN+rVV10": 333, "r²SCAN": 329, "PBEsol": 313, "LDA": 334}, "C11_GPa": {"r²SCAN+rVV10": 322, "r²SCAN": 319, "PBEsol": 305, "LDA": 324}, "C12_GPa": {"r²SCAN+rVV10": 137, "r²SCAN": 132, "PBEsol": 129, "LDA": 139}, "C13_GPa": {"r²SCAN+rVV10": 109, "r²SCAN": 106, "PBEsol": 104, "LDA": 113}, "C44_GPa": {"r²SCAN+rVV10": 86, "r²SCAN": 87, "PBEsol": 81, "LDA": 85}, "sound_speed_along_c_km_per_s": {"r²SCAN+rVV10": 7.57, "r²SCAN": 7.55, "PBEsol": 7.36, "LDA": 7.52}, "gap_eV": {"r²SCAN+rVV10": 2.35, "r²SCAN": 2.34, "PBEsol": 1.9, "LDA": 2.13, "HSE06": 3.21}, "lattice_constants_A": {"r²SCAN+rVV10": [3.232, 5.211], "r²SCAN": [3.239, 5.221], "PBEsol": [3.236, 5.219], "LDA": [3.206, 5.172]}, "what_explains_them_in_r²SCAN+rVV10": {"c_over_a": 1.612, "mean_u": 0.3794, "least_and_most_buckling_of_a_column_A": [0.48, 0.68], "volume_per_cation_site_A3": 23.56, "density_g_per_cm3": 6.013, "by_element": {"Ga": {"coordination": 4.0, "bond_A": 1.952, "bader_charge_e": 1.65, "born_charge_11_33_e": [2.65, 2.78], "shift_against_N_pm_per_MV_per_cm": 0.24, "shift_against_N_pm_per_percent_of_strain": 0.78}, "Y": {"coordination": 4.0, "bond_A": 2.2, "bader_charge_e": 2.0, "born_charge_11_33_e": [3.21, 3.47], "shift_against_N_pm_per_MV_per_cm": 0.49, "shift_against_N_pm_per_percent_of_strain": 3.38}, "N": {"coordination": 3.9, "bond_A": 1.961, "bader_charge_e": -1.68, "born_charge_11_33_e": [-2.7, -2.83]}}, "mean_stress_in_the_plane_GPa": 0.0, "effective_polar_frequency_11_33_per_cm": [536, 495], "ions'_part_of_the_permittivity_33": {"linear": 5.85, "between fields of ±1 MV/cm": 5.85}, "with_the_ions_clamped": {"e33_C_per_m2": -0.87, "C33_GPa": 424}, "ions'_part_of_e33_C_per_m2": {"linear": 1.99, "between strains of ±0.5%": 1.99}}}}, "changes": {"from": "GaN with Y on 8.33% of the cation sites, stress-free", "the wurtzite phase's static permittivity along c": {"r²SCAN+rVV10": 0.0, "r²SCAN": 0.0, "PBEsol": 0.0, "LDA": 0.0, "methods_agree_on_the_sign": "too close to tell"}, "the wurtzite phase's e33, in C/m²": {"r²SCAN+rVV10": 0.0, "r²SCAN": 0.0, "PBEsol": 0.0, "LDA": 0.0, "methods_agree_on_the_sign": "too close to tell"}, "the wurtzite phase's d33 with its plane clamped, in pm/V": {"r²SCAN+rVV10": 0.0, "r²SCAN": 0.01, "PBEsol": -0.01, "LDA": 0.0, "methods_agree_on_the_sign": "too close to tell"}, "the wurtzite phase's thickness coupling kt², in %": {"r²SCAN+rVV10": 0.0, "r²SCAN": 0.0, "PBEsol": -0.1, "LDA": 0.0, "methods_agree_on_the_sign": "too close to tell"}, "the wurtzite phase's C33, in GPa": {"r²SCAN+rVV10": 0, "r²SCAN": 0, "PBEsol": 0, "LDA": 0, "methods_agree_on_the_sign": "too close to tell"}}, "r²SCAN+rVV10_structure_of_the_wurtzite_phase": {"cell_A": [[9.695, 0.0, 0.0], [0.0, 11.195, 0.0], [0.0, 0.0, 10.421]], "fractional_positions": {"Ga": "0.9991 0.0022 0.0002; 0.1650 0.2505 0.9986; 0.0016 0.1669 0.2510; 0.1574 0.4147 0.2468; 0.9939 0.9996 0.5008; 0.1600 0.2517 0.5008; 0.9998 0.1673 0.7497; 0.1634 0.4187 0.7535; 0.9982 0.5007 0.9999; 0.1643 0.7495 0.0000; 0.0026 0.6674 0.2507; 0.1593 0.9155 0.2461; 0.9931 0.4981 0.5015; 0.1583 0.7539 0.5008; 0.0005 0.6653 0.7498; 0.1625 0.9161 0.7562; 0.3321 0.0003 0.0031; 0.5004 0.2470 0.0051; 0.3294 0.1723 0.2474; 0.5068 0.4076 0.2501; 0.5067 0.2445 0.4960; 0.3307 0.1604 0.7537; 0.3312 0.5017 0.0104; 0.4955 0.7528 0.9947; 0.3287 0.6790 0.2482; 0.5019 0.9204 0.2454; 0.5063 0.7537 0.5064; 0.3275 0.6701 0.7519; 0.5008 0.9171 0.7548; 0.6686 0.0005 0.9996; 0.8340 0.2488 0.0002; 0.6702 0.1637 0.2499; 0.8364 0.4102 0.2510; 0.6748 0.9974 0.4998; 0.8336 0.2486 0.4999; 0.6690 0.1591 0.7491; 0.8389 0.4156 0.7516; 0.6688 0.4955 0.0018; 0.8392 0.7535 0.9973; 0.8389 0.9209 0.2500; 0.6778 0.4992 0.5041; 0.8352 0.7504 0.5051; 0.6721 0.6700 0.7527; 0.8362 0.9174 0.7509", "Y": "0.3334 0.9993 0.4921; 0.5000 0.4117 0.7486; 0.3289 0.5041 0.4779; 0.6664 0.6691 0.2448", "N": "0.0005 0.0050 0.1866; 0.1639 0.2514 0.1851; 0.9982 0.1638 0.4398; 0.1402 0.4079 0.4307; 0.0003 0.0018 0.6898; 0.1674 0.2507 0.6910; 0.9999 0.1672 0.9374; 0.1663 0.4179 0.9434; 0.9961 0.5018 0.1871; 0.1629 0.7503 0.1861; 0.9978 0.6631 0.4401; 0.1430 0.9110 0.4307; 0.0002 0.4993 0.6899; 0.1627 0.7532 0.6898; 0.0006 0.6655 0.9369; 0.1647 0.9166 0.9442; 0.3298 0.0031 0.1960; 0.5014 0.2433 0.1910; 0.3307 0.1888 0.4316; 0.5236 0.4079 0.4405; 0.3298 0.9946 0.7048; 0.4996 0.2244 0.6812; 0.3326 0.1671 0.9424; 0.4963 0.4159 0.9599; 0.3333 0.5020 0.2055; 0.4815 0.7622 0.1775; 0.3333 0.6968 0.4341; 0.5242 0.9098 0.4305; 0.3162 0.5095 0.6900; 0.4999 0.7501 0.6957; 0.3305 0.6662 0.9406; 0.5007 0.9198 0.9415; 0.6702 0.9996 0.1865; 0.8360 0.2462 0.1885; 0.6720 0.1614 0.4373; 0.8343 0.4131 0.4386; 0.6694 0.9946 0.6890; 0.8323 0.2491 0.6889; 0.6670 0.1670 0.9383; 0.8346 0.4145 0.9388; 0.6708 0.4812 0.1858; 0.8535 0.7615 0.1821; 0.6689 0.6651 0.4566; 0.8351 0.9139 0.4385; 0.6861 0.5081 0.6899; 0.8375 0.7528 0.6930; 0.6678 0.6668 0.9459; 0.8344 0.9190 0.9377"}}, "run_times": ["one phase's search with PET-MAD, and its r²SCAN+rVV10 relaxations in our DFT code (96 atoms): 141 s on 4 vCPUs (AMD EPYC).", "one phase's search with PET-MAD, and its r²SCAN+rVV10 relaxations in our DFT code (96 atoms): 112 s on 8 vCPUs (AMD EPYC).", "one phase's r²SCAN+rVV10 relaxations in our DFT code as a clamped film, with starts and steps from PET-MAD (96 atoms): 80 s on 8 vCPUs (AMD EPYC).", "r²SCAN+rVV10 relaxations and responses to fields and strains, for 1 phase, in our DFT code (96 atoms): 12,101 s on 16 vCPUs (Intel Xeon).", "the phases relaxed again in r²SCAN, in our DFT code, with steps from PET-MAD (96 atoms): 201 s on 8 vCPUs (Intel Xeon).", "r²SCAN relaxations and responses to fields and strains, for 1 phase, in our DFT code (96 atoms): 2,939 s on 16 vCPUs (AMD EPYC).", "the phases relaxed again in PBEsol, in our DFT code, with steps from PET-MAD (96 atoms): 151 s on 8 vCPUs (Intel Xeon).", "PBEsol relaxations and responses to fields and strains, for 1 phase, in our DFT code (96 atoms): 1,926 s on 16 vCPUs (AMD EPYC 9R45).", "the phases relaxed again in LDA, in our DFT code, with steps from PET-MAD (96 atoms): 168 s on 8 vCPUs (Intel Xeon).", "LDA relaxations and responses to fields and strains, for 1 phase, in our DFT code (96 atoms): 2,361 s on 16 vCPUs (AMD EPYC).", "HSE06 single points in our DFT code, with a search for lower electronic states (96 atoms): 13 s on one H100."]}